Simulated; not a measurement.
{"formula": "Cu2ZnSiSe2S2", "space_group": "C2", "property": "point defect", "of": {"defect": "N on Se's site"}, "method": {"name": "HSE06 supercell at one k-point, with the atoms held where r²SCAN left them after a search in PBEsol, and corrected for its size", "program": "VASP 6.6.1, with our DFT code for the band gap and the permittivities, and pydefect 0.10.1 for the correction", "known_error": "Only two deep acceptors' levels were checked, which were 0.06 and 0.13 eV deeper than measured; it binds localised holes less deeply than our study in r²SCAN, by up to 2 eV in the widest gaps."}, "notes": ["Charges from +1 to −1 were calculated, in a supercell of 48 atoms whose images lie 10.1 Å apart. There, at one mean-value k-point, away from Γ, VASP relaxed eight defect structures with PBEsol, and then, with r²SCAN, the best at each charge that the defect held. A relaxation stops, often at its first step in the second functional, once it is predicted to gain under 4 meV more in the first or 8 meV in the second, and that gain is counted. One that runs out of steps may have up to 50 meV left. The size correction (after Kumagai and Oba) uses a static permittivity of 9.2 to 10.2 by axis.", "Only the nearest neighbours are listed, so longer bonds may be left out.", "The remaining notes are on the crystal's structure and ground state.", "r²SCAN puts Cu's and Ag's filled d levels too high, so such a compound's gap is typically 0.6 to 1.1 eV too narrow, and can close."], "structure": {"cell": {"a": 12.006, "b": 5.363, "c": 5.373, "beta": 116.04}, "sites": [["Cu", "4c", 0.2502, 0, 0.2811], ["Zn", "2a", 0, 0.4911, 0], ["Si", "2b", 0, 0.0148, 0.5], ["Se", "4c", 0.1277, 0.7682, 0.8631], ["S", "4c", 0.1204, 0.2381, 0.3859]], "relaxed_in": "r²SCAN", "starting_structure": "a calculated one from the Open Quantum Materials Database"}, "values": {"host_band_gap_eV": 2.06, "stable_charges": [0, -1], "further_charges_may_be_stable": true, "transition_levels": [{"charges": "0/-1", "above_valence_band_eV": 0.38, "below_conduction_band_eV": 1.68}]}, "ground_state": {"method": "r²SCAN", "program": "our DFT code", "energy_above_hull_meV_per_atom": 10, "magnetic_order": "none"}, "notes_on_the_results": {"notes": ["VASP then ran HSE06 on three of the defect's structures and on the perfect cell, with the atoms held. Those are the states that were stable in r²SCAN or might become so, and the hybrid hasn't tested any other charge. The valence-band top is the perfect cell's highest level, moved by r²SCAN's step from its k-point to the true top, and the gap of 2.1 eV is HSE06's by our DFT code.", "As the Fermi level rises through the gap, the defect's charge goes from 0 to −1. (0/−1) lies 0.38 eV above the valence-band top and 1.68 eV below the conduction-band bottom. No positive state was found to be stable in the gap (but no starting structure put a second hole into the first one's distortion).", "Counting from the valence-band top, the study from r²SCAN's energies, in the same gap, has (0/−1) at 0.46 eV. That study's energy at a charge of 0 isn't plain r²SCAN's, whose self-interaction tends to spread a carrier. The trapped hole's energy is taken from its orbital, as calculated in the same structure without that carrier.", "At a charge of −1, it has 1 Si at 1.69 Å, 2 Cu at 1.99 Å and 1 Zn at 1.99 Å, where Se had 1 Si at 2.30 Å, 2 Cu at 2.42 Å and 1 Zn at 2.47 Å, and lies 0.3 Å off the site. At a charge of 0, with one unpaired electron and 70% of the atoms' spin on two Cu and one N, it has 1 Si at 1.72 Å, 2 Cu at 1.96 Å and 1 Zn at 2.03 Å, where Se had 1 Si at 2.30 Å, 2 Cu at 2.42 Å and 1 Zn at 2.47 Å, and lies 0.3 Å off the site.", "With self-interaction taken out, the study in r²SCAN traps a hole 0.46 eV from the valence-band top, at a charge of 0. Methods can differ by half an eV or more on such a carrier, even on one structure."]}, "run_times": {"this_property": ["Our DFT code, r²SCAN single point (8 atoms, 60 k-points): 18 s on 4 vCPUs (AMD EPYC 7R13).", "Our DFT code, HSE06 single point with band energies (8 atoms, 5×5×5 k-mesh, bands at 2 k-points): 68 s on 16 vCPUs (AMD EPYC).", "Our DFT code, r²SCAN single point with band energies (8 atoms, 128 k-points, bands at 4 k-points): 18 s on 4 vCPUs (Intel Xeon 6975P-C).", "Our DFT code, r²SCAN DFPT Γ-point phonons, permittivity and Born charges with their ground state (8 atoms, 128 k-points, further k-points of its own for the field's response): 6 s on one H100 GPU.", "pydefect, finite-size charge corrections, 13 runs: 2 to 3 s each on 4 vCPUs, summing to 27 s.", "Its runs, timed or not, include those on the perfect crystal, and the semilocal search for the defect's structures."]}}